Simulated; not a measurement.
{"series": "on bare Au(111): HY dissociates at a bond to H", "what_changes": "the molecule HY", "about": "These values are gathered from the members' own records, and the series may have further members that aren't given here. A pair of members is compared in the methods that have both. The methods disagree on it if two put it in opposite orders, each by more than any stated margin, and it's otherwise too close to tell if one is within that margin. Signs are counted likewise. A percentage is null where the mean size is within the margin. Agreement between methods doesn't show that they're right.", "quantities": [{"quantity": "the barrier from the lowest earlier minimum on the surface to the saddle, in eV", "methods_and_checks": ["Plane-wave PAW DFT on slabs in the DFT code, with no zero-point terms. A learned potential proposed the structures, r²SCAN+rVV10 converged them, and any other method is a single point on those. This sort of step missed our check against measurements. Against 10 barriers from the gas to the dissociation of H₂, CH₄ and NH₃ on elemental metals, derived from experiments, r²SCAN+rVV10 was off by 0.34 eV on average (55% of their mean size), and too low in 9. Of 24 differences over 0.3 eV between those cases, r²SCAN+rVV10 had the right sign in 24, and was off by 0.26 eV (35%) on average. Most of the references are for a rigid face, where ours relaxes. That of H₂ on Ru is on the way in from the gas, where ours is a later saddle. No precursor was checked. RPBE has no dispersion term, so can put a state that dispersion binds, as it does a large adsorbed molecule, far too high. The methods' agreement is therefore also counted without it."], "members": [{"member": "H₂", "r²SCAN+rVV10": 0.84, "rev-vdW-DF2": 0.95, "RPBE": 1.18}, {"member": "H₂O", "r²SCAN+rVV10": 1.77, "rev-vdW-DF2": 1.79, "RPBE": 2.15}, {"member": "NH₃", "r²SCAN+rVV10": 2.17, "rev-vdW-DF2": 2.13, "RPBE": 2.27}, {"member": "N₂H₄", "r²SCAN+rVV10": 1.72, "rev-vdW-DF2": 1.61, "RPBE": 1.66}], "agreement": {"margin": 0.03, "all methods but RPBE": {"on_each_member's_sign": {"agree": 4, "disagree": 0}, "on_each_pair's_order": {"agree": 6, "disagree": 0}}, "all methods": {"on_each_member's_sign": {"agree": 4, "disagree": 0}, "on_each_pair's_order": {"agree": 6, "disagree": 0}}, "rev-vdW-DF2 against r²SCAN+rVV10": {"on_each_member's_sign": {"agree": 4, "disagree": 0}, "on_each_pair's_order": {"agree": 6, "disagree": 0}, "mean_difference": -0.005, "mean_absolute_difference_as_percent_of_the_mean_size": 4.3, "mean_absolute_difference_in_changes_between_members_as_percent_of_their_mean_size": 17.8}, "RPBE against r²SCAN+rVV10": {"on_each_member's_sign": {"agree": 4, "disagree": 0}, "on_each_pair's_order": {"agree": 6, "disagree": 0}, "mean_difference": 0.19, "mean_absolute_difference_as_percent_of_the_mean_size": 13.5, "mean_absolute_difference_in_changes_between_members_as_percent_of_their_mean_size": 38.6}}}, {"quantity": "the largest rise on the whole way from the reactants to the products, any desorption included, in eV", "methods_and_checks": ["Plane-wave PAW DFT on slabs in the DFT code, with no zero-point terms. A learned potential proposed the structures, r²SCAN+rVV10 converged them, and any other method is a single point on those. This sort of step missed our check against measurements. Against 10 barriers from the gas to the dissociation of H₂, CH₄ and NH₃ on elemental metals, derived from experiments, r²SCAN+rVV10 was off by 0.34 eV on average (55% of their mean size), and too low in 9. Of 24 differences over 0.3 eV between those cases, r²SCAN+rVV10 had the right sign in 24, and was off by 0.26 eV (35%) on average. Most of the references are for a rigid face, where ours relaxes. That of H₂ on Ru is on the way in from the gas, where ours is a later saddle. No precursor was checked. RPBE has no dispersion term, so can put a state that dispersion binds, as it does a large adsorbed molecule, far too high. The methods' agreement is therefore also counted without it."], "members": [{"member": "H₂", "r²SCAN+rVV10": 0.84, "rev-vdW-DF2": 0.95, "RPBE": 1.22}, {"member": "H₂O", "r²SCAN+rVV10": 1.77, "rev-vdW-DF2": 1.79, "RPBE": 2.25}, {"member": "NH₃", "r²SCAN+rVV10": 2.17, "rev-vdW-DF2": 2.13, "RPBE": 2.27}, {"member": "N₂H₄", "r²SCAN+rVV10": 1.72, "rev-vdW-DF2": 1.61, "RPBE": 1.7}], "agreement": {"margin": 0.03, "all methods but RPBE": {"on_each_member's_sign": {"agree": 4, "disagree": 0}, "on_each_pair's_order": {"agree": 6, "disagree": 0}}, "all methods": {"on_each_member's_sign": {"agree": 4, "disagree": 0}, "on_each_pair's_order": {"agree": 5, "disagree": 0, "too_close_to_tell": 1}}, "rev-vdW-DF2 against r²SCAN+rVV10": {"on_each_member's_sign": {"agree": 4, "disagree": 0}, "on_each_pair's_order": {"agree": 6, "disagree": 0}, "mean_difference": -0.005, "mean_absolute_difference_as_percent_of_the_mean_size": 4.3, "mean_absolute_difference_in_changes_between_members_as_percent_of_their_mean_size": 17.8}, "RPBE against r²SCAN+rVV10": {"on_each_member's_sign": {"agree": 4, "disagree": 0}, "on_each_pair's_order": {"agree": 5, "disagree": 0, "too_close_to_tell": 1}, "mean_difference": 0.235, "mean_absolute_difference_as_percent_of_the_mean_size": 15.1, "mean_absolute_difference_in_changes_between_members_as_percent_of_their_mean_size": 44.1}}}, {"quantity": "the saddle's energy from the gas, in eV", "methods_and_checks": ["Plane-wave PAW DFT on slabs in the DFT code, with no zero-point terms. A learned potential proposed the structures, r²SCAN+rVV10 converged them, and any other method is a single point on those. This sort of step missed our check against measurements. Against 10 barriers from the gas to the dissociation of H₂, CH₄ and NH₃ on elemental metals, derived from experiments, r²SCAN+rVV10 was off by 0.34 eV on average (55% of their mean size), and too low in 9. Of 24 differences over 0.3 eV between those cases, r²SCAN+rVV10 had the right sign in 24, and was off by 0.26 eV (35%) on average. Most of the references are for a rigid face, where ours relaxes. That of H₂ on Ru is on the way in from the gas, where ours is a later saddle. No precursor was checked. RPBE has no dispersion term, so can put a state that dispersion binds, as it does a large adsorbed molecule, far too high. The methods' agreement is therefore also counted without it."], "members": [{"member": "H₂", "r²SCAN+rVV10": 0.79, "rev-vdW-DF2": 0.91, "RPBE": 1.22}, {"member": "H₂O", "r²SCAN+rVV10": 1.44, "rev-vdW-DF2": 1.57, "RPBE": 2.25}, {"member": "NH₃", "r²SCAN+rVV10": 1.5, "rev-vdW-DF2": 1.56, "RPBE": 2.19}, {"member": "N₂H₄", "r²SCAN+rVV10": 0.85, "rev-vdW-DF2": 0.87, "RPBE": 1.58}], "agreement": {"margin": 0.03, "all methods but RPBE": {"on_each_member's_sign": {"agree": 4, "disagree": 0}, "on_each_pair's_order": {"agree": 4, "disagree": 1, "too_close_to_tell": 1}}, "all methods": {"on_each_member's_sign": {"agree": 4, "disagree": 0}, "on_each_pair's_order": {"agree": 4, "disagree": 2}}, "rev-vdW-DF2 against r²SCAN+rVV10": {"on_each_member's_sign": {"agree": 4, "disagree": 0}, "on_each_pair's_order": {"agree": 4, "disagree": 1, "too_close_to_tell": 1}, "mean_difference": 0.0825, "mean_absolute_difference_as_percent_of_the_mean_size": 7.2, "mean_absolute_difference_in_changes_between_members_as_percent_of_their_mean_size": 14.3}, "RPBE against r²SCAN+rVV10": {"on_each_member's_sign": {"agree": 4, "disagree": 0}, "on_each_pair's_order": {"agree": 5, "disagree": 1}, "mean_difference": 0.665, "mean_absolute_difference_as_percent_of_the_mean_size": 58.1, "mean_absolute_difference_in_changes_between_members_as_percent_of_their_mean_size": 43.4}}}, {"quantity": "the adsorption energy, in eV", "methods_and_checks": ["Plane-wave PAW DFT on slabs in the DFT code, with no zero-point terms. A learned potential proposed the structures, r²SCAN+rVV10 converged them, and any other method is a single point on those. This sort of step missed our check against measurements. Against 10 barriers from the gas to the dissociation of H₂, CH₄ and NH₃ on elemental metals, derived from experiments, r²SCAN+rVV10 was off by 0.34 eV on average (55% of their mean size), and too low in 9. Of 24 differences over 0.3 eV between those cases, r²SCAN+rVV10 had the right sign in 24, and was off by 0.26 eV (35%) on average. Most of the references are for a rigid face, where ours relaxes. That of H₂ on Ru is on the way in from the gas, where ours is a later saddle. No precursor was checked. RPBE has no dispersion term, so can put a state that dispersion binds, as it does a large adsorbed molecule, far too high. The methods' agreement is therefore also counted without it."], "members": [{"member": "H₂", "r²SCAN+rVV10": -0.05, "rev-vdW-DF2": -0.04, "RPBE": 0.04}, {"member": "H₂O", "r²SCAN+rVV10": -0.33, "rev-vdW-DF2": -0.22, "RPBE": 0.09}, {"member": "NH₃", "r²SCAN+rVV10": -0.67, "rev-vdW-DF2": -0.57, "RPBE": -0.08}, {"member": "N₂H₄", "r²SCAN+rVV10": -0.87, "rev-vdW-DF2": -0.74, "RPBE": -0.08}], "agreement": {"margin": 0.03, "all methods but RPBE": {"on_each_member's_sign": {"agree": 4, "disagree": 0}, "on_each_pair's_order": {"agree": 6, "disagree": 0}}, "all methods": {"on_each_member's_sign": {"agree": 2, "disagree": 2}, "on_each_pair's_order": {"agree": 4, "disagree": 1, "too_close_to_tell": 1}}, "rev-vdW-DF2 against r²SCAN+rVV10": {"on_each_member's_sign": {"agree": 4, "disagree": 0}, "on_each_pair's_order": {"agree": 6, "disagree": 0}, "mean_difference": 0.0875, "mean_absolute_difference_as_percent_of_the_mean_size": 18.2, "mean_absolute_difference_in_changes_between_members_as_percent_of_their_mean_size": 13.2}, "RPBE against r²SCAN+rVV10": {"on_each_member's_sign": {"agree": 2, "disagree": 2}, "on_each_pair's_order": {"agree": 4, "disagree": 1, "too_close_to_tell": 1}, "mean_difference": 0.473, "mean_absolute_difference_as_percent_of_the_mean_size": 98.4, "mean_absolute_difference_in_changes_between_members_as_percent_of_their_mean_size": 81.1}}}, {"quantity": "the reaction energy, in eV", "methods_and_checks": ["Plane-wave PAW DFT on slabs in the DFT code, with no zero-point terms. A learned potential proposed the structures, r²SCAN+rVV10 converged them, and any other method is a single point on those. This sort of step missed our check against measurements. Against 10 barriers from the gas to the dissociation of H₂, CH₄ and NH₃ on elemental metals, derived from experiments, r²SCAN+rVV10 was off by 0.34 eV on average (55% of their mean size), and too low in 9. Of 24 differences over 0.3 eV between those cases, r²SCAN+rVV10 had the right sign in 24, and was off by 0.26 eV (35%) on average. Most of the references are for a rigid face, where ours relaxes. That of H₂ on Ru is on the way in from the gas, where ours is a later saddle. No precursor was checked. RPBE has no dispersion term, so can put a state that dispersion binds, as it does a large adsorbed molecule, far too high. The methods' agreement is therefore also counted without it."], "members": [{"member": "H₂", "r²SCAN+rVV10": 0.15, "rev-vdW-DF2": 0.34, "RPBE": 0.63}, {"member": "H₂O", "r²SCAN+rVV10": 0.98, "rev-vdW-DF2": 1.27, "RPBE": 2.02}, {"member": "NH₃", "r²SCAN+rVV10": 0.76, "rev-vdW-DF2": 0.95, "RPBE": 1.68}, {"member": "N₂H₄", "note": "In RPBE another of its products lies lower.", "r²SCAN+rVV10": 0.28, "rev-vdW-DF2": 0.55, "RPBE": 1.67}], "agreement": {"margin": 0.03, "all methods but RPBE": {"on_each_member's_sign": {"agree": 4, "disagree": 0}, "on_each_pair's_order": {"agree": 6, "disagree": 0}}, "all methods": {"on_each_member's_sign": {"agree": 4, "disagree": 0}, "on_each_pair's_order": {"agree": 5, "disagree": 0, "too_close_to_tell": 1}}, "rev-vdW-DF2 against r²SCAN+rVV10": {"on_each_member's_sign": {"agree": 4, "disagree": 0}, "on_each_pair's_order": {"agree": 6, "disagree": 0}, "mean_difference": 0.235, "mean_absolute_difference_as_percent_of_the_mean_size": 43.3, "mean_absolute_difference_in_changes_between_members_as_percent_of_their_mean_size": 12.8}, "RPBE against r²SCAN+rVV10": {"on_each_member's_sign": {"agree": 4, "disagree": 0}, "on_each_pair's_order": {"agree": 5, "disagree": 0, "too_close_to_tell": 1}, "mean_difference": 0.958, "mean_absolute_difference_as_percent_of_the_mean_size": 176.5, "mean_absolute_difference_in_changes_between_members_as_percent_of_their_mean_size": 96.0}}}]}